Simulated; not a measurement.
{"formula": "RhBi", "space_group": "P6_3/mmc", "property": "vacancy", "of": {"defect": "Bi vacancy", "ends_as": "Rh on Bi's site, 4.9 Å from a vacancy of Rh", "charge": 0}, "method": {"name": "r²SCAN supercell, relaxed in a fixed cell", "program": "dft", "known_error": "In 25 pure metals the vacancy's energy was 0.3 eV from the measured one on average and up to 1.1 eV off; no alloy or metallic compound was checked, and of magnetic compounds only two oxides, whose O vacancies were 0.3 and 0.9 eV too high."}, "notes": ["It is in a supercell of 48 atoms that repeats every 10.0 Å.", "In the compound the chemical potential of Bi is at most its element's, and wherever it is lower, the vacancy costs less by as much.", "The values leave out spin–orbit coupling."], "caution": "Some of these results are doubtful; see the notes after them.", "values": {"formation_energy_with_its_atom_put_in_its_element_eV": 2.08, "the_same_with_no_atom_moved_eV": 2.74, "element_as": "rhombohedral Bi (space group R-3m)", "change_of_net_moment_muB": 0.0}, "structure": {"cell": {"a": 4.13, "c": 5.691}, "sites": [["Rh", "2a", 0, 0, 0], ["Bi", "2c", "1/3", "2/3", 0.25]], "relaxed_in": "r²SCAN", "starting_structure": "a measured one from the Crystallography Open Database"}, "ground_state": {"method": "r²SCAN", "program": "dft", "energy_above_hull_meV_per_atom": 0, "magnetic_order": "none"}, "notes_on_the_results": {"notes": ["The energy with no atom moved is rough, since it adds the gain by relaxing as found on the relaxation's coarser k-points.", "Relaxing moves the nearest atoms: 6 Rh by 0.08 Å inwards on average. One Rh atom moves into the empty site and leaves its own, so the defect is an antisite, 4.9 Å from a vacancy of Rh. The distances that shorten by 0.4 Å or more, to under 3.6 Å, are 2 Rh–Rh from 5.02 to 2.68 Å, 1 Rh–Rh from 5.69 to 2.68 Å, 2 Rh–Rh from 7.03 to 2.71 Å and 1 Bi–Rh from 7.50 to 3.60 Å.", "The final run's finer k-points lowered the vacancy's energy by 0.23 eV, which is included. A learned potential (PET-OMat) gave DFT its first guess, and found no other low minimum by pushing the atoms around this vacancy. The potential also relaxed nearby atoms of other elements into the empty site. Only its lowest result was a further starting structure for DFT, with one Rh moved in from 4.9 Å away, though the nearest Rh lies at 2.8 Å. That led to the lowest form. A form with the site still empty could persist behind a barrier, which wasn't calculated. Such a search can miss a still lower form. Also relaxed: the same site from its first guess, 0.44 eV higher (its largest move is Bi's 0.11 Å)."]}, "run_times": {"this_property": ["The learned potential PET-OMat, relaxations of a supercell with a vacancy (47 atoms, 1 defect position): 56 s on 16 vCPUs (AMD EPYC).", "r²SCAN relaxation in a fixed cell (47 atoms, 3×3×3 k-mesh, 4 steps): 32 s on 16 vCPUs (AMD EPYC).", "r²SCAN single point, 4 runs (47 atoms): from 32 s (3×3×3 k-mesh) to 91 s (128 k-points) on 16 vCPUs (AMD EPYC), summing to 3.8 min.", "r²SCAN single point, 2 runs (4 atoms): 7 s (324 k-points) and 14 s (1,536 k-points) on 4 vCPUs (AMD EPYC).", "r²SCAN relaxation in a fixed cell, 2 runs (3×3×3 k-mesh): 97 s (48 atoms, 4 steps) and 2.5 min (47 atoms, 5 steps) on 16 vCPUs (Intel Xeon).", "r²SCAN single point, 3 runs (47 atoms): from 2.8 min to 5.5 min (both of those: 3×3×3 k-mesh, spin-polarised) on 16 vCPUs (Intel Xeon), summing to 13 min.", "Together these used 5.9 vCPU-hours.", "Its runs, timed or not, include those on the perfect crystal, but not any shared ones behind its element's energy.", "Besides those, the learned potential PET-OMat, relaxations with an atom of another element moved into the empty site: 3 min on 16 vCPUs (Intel Xeon), for 64 vacancies at once."]}}